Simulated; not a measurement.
{"formula": "Sr3Sc2O5Te", "space_group": "P4/mmm", "property": "band gap", "method": {"name": "HSE06, without phonons or spin–orbit coupling, but for the values that name the coupling", "program": "dft", "known_error": "In our tests on 150 semiconductors to which it gave 1 to 4 eV, HSE06 missed the measured gap by 0.3 eV on average, and was up to about 1 eV too narrow in ionic ones."}, "notes": ["The change that spin–orbit coupling makes to the gap is from HSE06 made self-consistent with it.", "In our tests on 16 gaps under 4 eV, HSE06 with the coupling was 0.2 eV narrower than measured on average, and it can be 1 eV narrower in an ionic crystal."], "structure": {"cell": {"a": 4.129, "c": 11.179}, "sites": [["Sr", "1a", 0, 0, 0], ["Sr", "2g", 0, 0, 0.3307], ["Sc", "2h", 0.5, 0.5, 0.1757], ["O", "1c", 0.5, 0.5, 0], ["O", "4i", 0, 0.5, 0.1974], ["Te", "1d", 0.5, 0.5, 0.5]], "relaxed_in": "r²SCAN", "starting_structure": "a calculated one, made by putting other elements into a structure from the Materials Project or the Crystallography Open Database and relaxing it with the learned potential PET-OMat"}, "values": {"band_gap_eV": 3.17, "gap_type": "indirect", "valence_top_at": "X", "conduction_bottom_at": "Γ", "least_direct_gap_eV": 3.37, "least_direct_gap_at": "Γ", "band_gap_with_spin_orbit_eV": 3.09, "gap_type_with_spin_orbit": "direct, or nearly so", "least_direct_gap_with_spin_orbit_eV": 3.09}, "ground_state": {"method": "r²SCAN", "program": "dft", "energy_above_hull_meV_per_atom": 14, "band_gap_eV": 2.75, "band_gap_with_spin_orbit_eV": 2.67, "magnetic_order": "none"}, "run_times": {"this_property": ["HSE06 single point with band energies (11 atoms, 50 k-points, bands at 4 k-points): 24 s on 16 vCPUs (AMD EPYC).", "HSE06 single point (11 atoms, 16 k-points): 9 s on 16 vCPUs (AMD EPYC).", "HSE06+SOC single point (11 atoms, 16 k-points): 34 s on 16 vCPUs (AMD EPYC).", "Together these used 18 vCPU-minutes."]}}